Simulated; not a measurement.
{"formula": "Pd2AgGa", "space_group": "P4/mmm", "property": "relaxed structure and formation energy", "method": {"name": "r²SCAN", "program": "dft", "known_error": "On alloys and other crystals with few anions or none in our tests, it missed measured formation enthalpies by 0.05 eV per atom and volumes by 1.5% on average. Its competing phases and elements may have used any of our builds. Put on one zero, their energies agreed within 0.13 meV per atom in nine of ten, but about one magnetic run in fifty ended in another state."}, "notes": ["A learned potential took the relaxation's first steps, and DFT finished it. No distortion of lower symmetry was looked for, except any that an order of spins or orbitals brings, so the crystal may be unstable against one.", "The hull is built from a list of measured and predicted phases of these elements, in the same method. Most of those were relaxed by a learned potential and then loosely by DFT, which in a few left the potential's cell as it was.", "In our tests the cohesive energies of 22 transition metals missed by 0.4 eV per atom on average, and a compound carries its elements' errors in proportion.", "The states at the Fermi level are averaged over about 0.1 eV.", "The formation energy is relative to fcc Pd (ferromagnetic in r²SCAN, unlike the real metal; the moments lower that metal by about 10 meV per Pd atom), fcc Ag and α-Ga.", "Our list of phases has no other structure of this formula, so none was compared."], "values": {"formation_energy_eV_per_atom": -0.454, "energy_above_hull_meV_per_atom": 30, "cohesive_energy_eV_per_atom": 3.93, "band_gap_eV": 0.0, "states_at_fermi_level_per_eV_per_atom": 0.28, "unenhanced_sommerfeld_coefficient_mJ_per_K2_per_mol_of_atoms": 0.67, "density_g_per_cm3": 10.66, "volume_Å3_per_atom": 15.2, "magnetic_order": "none", "dimensions_of_bonding": 3, "is_polar": false, "nearest_neighbours_Å": {"Pd–Ga": 2.59, "Pd–Ag": 2.87}, "neighbours": {"Pd": "4 Ga at 2.59 Å, 4 Ag at 2.87 Å and 5 Pd (4 at 2.94 and 1 at 3.07 Å)", "Ag": "8 Pd at 2.87 Å and 4 Ag at 2.94 Å [cuboctahedron]", "Ga": "8 Pd at 2.59 Å and 4 Ga at 2.94 Å [distorted cuboctahedron]"}, "shortest_distances_of_other_pairs_Å": {"Ag–Ga": 3.52}, "lowest_mixture_of_other_formulas": [{"formula": "Pd2Ga", "space_group": "Pnma", "share_of_atoms": 0.75, "formation_energy_eV_per_atom": -0.645, "structure_is_from": "the Materials Project"}, {"formula": "Ag", "share_of_atoms": 0.25}], "energy_above_that_mixture_meV_per_atom": 30}, "structure": {"cell": {"a": 2.94, "c": 7.034}, "sites": [["Pd", "2g", 0, 0, 0.2815], ["Ag", "1c", 0.5, 0.5, 0], ["Ga", "1d", 0.5, 0.5, 0.5]], "relaxed_in": "r²SCAN", "before_relaxation": {"source": "a calculated one from the Alexandria database", "space_group": "P4/mmm", "cell": {"a": 2.96, "c": 7.163}, "sites": [["Pd", "2g", 0, 0, 0.2816], ["Ag", "1c", 0.5, 0.5, 0], ["Ga", "1d", 0.5, 0.5, 0.5]]}}, "notes_on_the_results": {"notes": ["No lower state came from starting with parallel spins."]}, "run_times": {"relaxation_and_ground_state": ["The learned potential PET-MAD, first guess at the structure, which DFT may not use (4 atoms): 11 s on 4 vCPUs (AMD EPYC).", "r²SCAN single point, 4 runs (4 atoms): from 5 s (144 k-points, spin-polarised) to 8 s (576 k-points, spin-polarised, light settings) on 4 vCPUs (AMD EPYC), summing to 25 s.", "r²SCAN relaxation (4 atoms, 600 k-points, 6 steps): 9 s on 4 vCPUs (AMD EPYC).", "r²SCAN relaxation (4 atoms, 3,468 k-points, 6 steps): 12 s on 16 vCPUs (AMD EPYC).", "r²SCAN single point with band energies (4 atoms, 726 k-points, bands at 325 k-points): 10 s on 4 vCPUs (AMD EPYC).", "Together these used 6.9 vCPU-minutes."]}}